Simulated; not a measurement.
{"formula": "La3RuTe2", "space_group": "I4/mmm", "property": "optical response and colour of a metal", "method": {"name": "r²SCAN+rVV10", "program": "dft", "known_error": "In our tests on 21 metals, its reflectance near 633 nm missed the measured one by 4 percentage points in the median, but by 19 to 28 in copper, TiN and AuAl₂, and in an earlier test by 38 in VN."}, "notes": ["The spectrum is that of independent particles, without local fields or spin–orbit coupling. The free electrons' damping isn't calculated, but taken as 0.1 eV. The transitions between bands are smeared by 0.1 eV, and their lifetimes, which would smooth peaks and dips, are left out.", "A reflectance is a flat surface's at normal incidence, and the colour is that of its mirror reflection in daylight. They and ε are means over polarisations. The film is free-standing and has that mean ε, and the sunlight is AM1.5G. The sphere is far smaller than the wavelength, and a value for a range is a mean over photon energy. The dip is the lowest clear local minimum from 390 to 750 nm, and its place is only rough.", "r²SCAN+rVV10 misplaces the f levels of La, so the transitions from or to them are unreliable.", "The lowest plasmon is taken as the first energy at which ε₁ rises through zero with an ε₂ under 2, or under 5 if that zero is sharp. The strongest peak of energy loss can lie far higher. Over 8 eV ε₁ often grazes zero, so the plasmon can be many eV wide, and another zero could have counted. Its energy hasn't been tested against measurement."], "values": {"unscreened_plasma_energy_of_free_electrons_eV": 2.82, "least_unscreened_plasma_energy_over_polarisations_eV": 1.17, "polarisation_of_plasmon_and_onset": "across c", "lowest_plasmon_eV": 10.8, "interband_onset_eV": null, "reflectance_percent": {"450 nm": 38, "550 nm": 32, "633 nm": 29, "650 nm": 28}, "permittivity_at_633_nm": {"ε1": 10, "ε2": 4.4}, "dip_in_reflectance": {"wavelength_nm": 740, "reflectance_percent": 24}, "interband_ε2": {"0.5 eV": 8.6, "0.75 eV": 14, "1 eV": 6.2, "1.25 eV": 4.4, "1.5 eV": 3.8, "2 eV": 4.4, "3 eV": 13, "5 eV": 10}, "colour_CIELAB": {"L*": 63, "a*": 0, "b*": -8, "C*": 8}, "sunlight_absorbed_by_an_opaque_piece_percent": 64, "daylight_through_a_10_nm_film_percent": 49, "width_of_hyperbolic_range_eV": 0.16, "absorption_of_a_small_sphere_in_water_um2_per_um3": {"400 to 700 nm": 7.4, "700 to 1350 nm": 9.8}, "mean_interband_ε2_from_800_to_2500_nm": 7.6}, "structure": {"cell": {"a": 4.492, "c": 18.815}, "sites": [["La", "2a", 0, 0, 0], ["La", "4e", 0, 0, 0.362], ["Ru", "2b", 0, 0, 0.5], ["Te", "4e", 0, 0, 0.176]], "relaxed_in": "r²SCAN+rVV10", "starting_structure": "a calculated one from the Alexandria database"}, "ground_state": {"method": "r²SCAN+rVV10", "program": "dft", "energy_above_hull_meV_per_atom": 47, "magnetic_order": "none"}, "notes_on_the_results": {"notes": ["The free electrons' plasma energy is 2.82 eV (3.4 across c and 1.2 along c). The plasmon is given for light polarised across c, where the crystal conducts best. That polarisation's ε₁ first rises through zero at 1.21 eV, but with an ε₂ of 6.2 that is too damped to count as a plasmon. The lowest zero that is sharp, or has little loss, is the plasmon at 10.80 eV.", "Up to 8 eV, the mean ε₂ of the transitions between bands has local peaks of 14 at 0.7 eV and 16 at 3.8 eV. For light polarised across c, the ε₂ of the transitions between bands is already over 1 at 0.3 eV, the lowest energy that is looked at, so no onset is given. A clear window, in which it stays under 1 just above the plasmon, is looked for only where the plasmon lies under 5 eV.", "At 633 nm, by axis, ε is 6.7 + 3.8i across c and 18 + 5.7i along c. Depending on the polarisation, it reflects 24% across c and 39% along c, a contrast of 16 points by the unrounded values.", "Between 0.5 and 5 eV, a small sphere of it in water absorbs with its most prominent peak at 1.09 eV, where its cross-section for each volume is 14 μm² per μm³ and ε is −3.2 + 5.9i for the polarisation that absorbs most. By 5 eV that cross-section has risen further, to 46. The sphere's plasmon needs ε₁ near −3.5 and a small ε₂.", "From 0.34 eV to 0.50 eV the crystal is hyperbolic: ε₁ is negative for one polarisation and positive for another, and in both larger in size than ε₂. The loss matters least at 0.40 eV, where ε is −43 + 25i across c and 8.2 + 5.0i along c. Its lower end is set by the positive ε₁, and just beyond it ε is 5.4 + 6.1i along c. Its upper end is set by the negative ε₁, and just beyond it ε is −19 + 20i across c."]}, "run_times": {"this_property": ["r²SCAN+rVV10 single point with independent-particle optics (6 atoms, 400 k-points, 200-point k-mesh for the optics, 135 bands, k·p interpolation between the k-points): 87 s on 4 vCPUs (AMD EPYC)."]}}